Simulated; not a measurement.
{"formula": "CaSnN2", "space_group": "R-3m", "property": "infrared spectrum", "method": {"name": "r²SCAN, from the harmonic vibrations at Γ and the Born charges", "program": "dft", "known_error": "In our tests of r²SCAN on 200 measured infrared and Raman lines of 41 crystals, half of the frequencies were within 1.6% and nine in ten within 7%, soft ones worst, but no intensity was compared with a measurement."}, "notes": ["By symmetry, the optical modes are A1g + Eg, seen in Raman spectra alone; and 2A2u + 2Eu, seen in infrared spectra alone.", "Only a few kinds of bond are examined in naming a mode's motion, so it may also stretch others.", "The lines are at their harmonic, transverse frequencies. Stability away from Γ wasn't calculated. Intensities are areas, averaged over directions and for a mole of the formula as it's written. A relative one has the largest as 100, and is null where symmetry forbids the line. Brackets give the direction of the field that is absorbed. Only the main shares of the kinetic energy are given.", "The values leave out spin–orbit coupling.", "The remaining notes are on the crystal's structure and ground state.", "The gap in r²SCAN is typically 20 to 30% too narrow, by our tests."], "structure": {"cell": {"a": 3.308, "c": 16.536}, "sites": [["Ca", "3a", 0, 0, 0], ["Sn", "3b", 0, 0, 0.5], ["N", "6c", 0, 0, 0.2393]], "relaxed_in": "r²SCAN", "starting_structure": "a calculated one from the Alexandria database"}, "values": {"infrared_active_lines": 4, "strongest_line_cm-1": 348, "its_intensity_km_per_mol": 3742, "total_intensity_km_per_mol": 5263, "highest_polar_longitudinal_frequency_cm-1": 621, "lines": [{"frequency_cm-1": 156, "symmetry": "Eu (⊥ c)", "relative_intensity": 0, "raman_active": false, "kinetic_energy": "Ca 70%, Sn 29%"}, {"frequency_cm-1": 290, "symmetry": "A2u (∥ c)", "relative_intensity": 19, "raman_active": false, "kinetic_energy": "Ca 73%, N 19%"}, {"frequency_cm-1": 348, "symmetry": "Eu (⊥ c)", "relative_intensity": 100, "raman_active": false, "kinetic_energy": "N 84%", "motion": "stretches Sn–N"}, {"frequency_cm-1": 399, "symmetry": "Eg", "relative_intensity": null, "raman_active": true, "kinetic_energy": "N 100%", "motion": "stretches Sn–N"}, {"frequency_cm-1": 421, "symmetry": "A2u (∥ c)", "relative_intensity": 22, "raman_active": false, "kinetic_energy": "N 66%, Sn 29%", "motion": "stretches Sn–N"}, {"frequency_cm-1": 580, "symmetry": "A1g", "relative_intensity": null, "raman_active": true, "kinetic_energy": "N 100%"}]}, "ground_state": {"method": "r²SCAN", "program": "dft", "energy_above_hull_meV_per_atom": 0, "magnetic_order": "none"}, "notes_on_the_results": {"notes": ["The Born charges, as means over directions and each element's atoms, are 2.53 for Ca, 3.93 for Sn and −3.23 for N. A line's dipole needn't follow from the mean Born charges, since their principal values run from 2.75 to 4.52 for Sn."]}, "run_times": {"this_property": ["r²SCAN DFPT Γ-point phonons, permittivity and Born charges with their ground state (4 atoms, 256 k-points, further k-points of its own for the field's response): 29 s on 4 vCPUs (AMD EPYC)."]}}